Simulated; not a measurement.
{"formula": "Sc3MgGa", "space_group": "Cmcm", "property": "magnetic moments under pressure", "method": {"name": "r²SCAN, from cells of slightly less and more volume with the shape and atoms relaxed, at 0 K", "program": "dft", "known_error": "In our tests of r²SCAN on three strongly magnetic metals, the net moment's fall with pressure was within 12% of the measured one in two of them, but three times too small in YFe₂, and in 29 crystals whose d ln m/d ln V was 1 or more, another meta-GGA found no magnetic order in half, and typically differed by a factor of two in the rest."}, "notes": ["The remaining notes are on the crystal's structure and ground state.", "r²SCAN can give a metal moments that are too large, or that the real one lacks, and can choose the wrong order."], "structure": {"cell": {"a": 4.771, "b": 18.788, "c": 4.77}, "sites": [["Sc", "4c", 0, 0.0569, 0.25], ["Sc", "4c", 0, 0.2498, 0.25], ["Sc", "4c", 0, 0.4414, 0.25], ["Mg", "4c", 0, 0.8461, 0.25], ["Ga", "4c", 0, 0.6573, 0.25]], "relaxed_in": "r²SCAN", "starting_structure": "a calculated one from the Alexandria database"}, "values": {"log_moment_slope_with_log_volume": -0.18, "hydrostatic_bulk_modulus_GPa": 64.5}, "ground_state": {"method": "r²SCAN", "program": "dft", "energy_above_hull_meV_per_atom": 48, "magnetic_order": "ferrimagnetic"}, "notes_on_the_results": {"notes": ["With 2% less and more volume (steps of 0.02 in ln V), and the shape and atoms relaxed, in the same magnetic order, the pressure changes by +1.34 and −1.24 GPa, which is a bulk modulus of 64.5 GPa. Each 1% of volume changes a by 0.29%, b by 0.43% and c by 0.28%.", "The integral of the spin density's size, which is 0.35 μB per atom, changes by +0.38% when squeezed and by −0.32% when stretched, so d ln m/d ln V is −0.18. The net moment changes by +0.033 and −0.030 μB per formula unit."]}, "run_times": {"this_property": ["r²SCAN relaxation in a fixed cell, 6 runs (10 atoms, 448 k-points, spin-polarised): from 26 s to 3.7 min (both of those: 3 steps) on 16 vCPUs, summing to 7.6 min."]}}